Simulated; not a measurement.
{"formula": "C10H8CdN6S2", "space_group": "Cmce", "property": "effective masses", "method": {"name": "r²SCAN+rVV10 without spin–orbit coupling or phonons, as the bare bands' conductivity masses, averaged over each edge's carriers at 300 K", "program": "The DFT code and BoltzTraP2 26.3.1", "known_error": "We have no test on bands as narrow as its holes', whose masses depend strongly on the functional, and whose real carriers often hop as small polarons, while in our tests the electrons' masses of 12 semiconductors were 8% off HSE06's."}, "notes": ["The layers lie in the ac plane.", "A carrier's mass is the harmonic mean over directions.", "The distance to the next band is the least at one k-point, among the states within 0.1 eV of the edge.", "Coordinates of k are in the reciprocal axes of the conventional cell.", "The remaining notes are on the crystal's structure and ground state.", "The gap in r²SCAN+rVV10 is typically 20 to 30% too narrow, by our tests."], "values": {"electron_mass_mₑ": 2.6, "electron_masses_by_direction_mₑ": {"along a": 1.2, "along c": 3.3, "along b": 45}, "electron_mass_within_layers_mₑ": 1.8, "electron_density_of_states_mass_mₑ": 4.3, "effective_density_of_conduction_states_at_300_K_per_cm3": 2.2e+20, "conduction_bottom_at": "Γ", "distance_to_the_next_conduction_band_eV": 0.03, "hole_mass_mₑ": 4.6, "hole_masses_by_direction_mₑ": {"along c": 2.0, "along b": 7.9, "along a": 37}, "hole_mass_within_layers_mₑ": 3.9, "hole_density_of_states_mass_mₑ": 10, "effective_density_of_valence_states_at_300_K_per_cm3": 7.9e+20, "valence_top_at": "near k = (0.1, 0, 0.4)", "distance_to_the_next_valence_band_eV": 0.0}, "structure": {"cell": {"a": 9.979, "b": 14.988, "c": 8.576}, "sites": [["Cd", "4a", 0, 0, 0], ["C", "8e", 0.25, 0.0363, 0.25], ["C", "8e", 0.25, 0.2147, 0.25], ["C", "8f", 0, 0.1217, 0.6983], ["C", "16g", 0.1719, 0.1665, 0.1468], ["N", "8f", 0, 0.1167, 0.8363], ["N", "16g", 0.1687, 0.0772, 0.1501], ["H", "8e", 0.25, 0.2868, 0.25], ["H", "8e", 0.25, 0.4639, 0.25], ["H", "16g", 0.1102, 0.1991, 0.0596], ["S", "8f", 0, 0.1307, 0.5114]], "relaxed_in": "r²SCAN+rVV10", "starting_structure": "a measured one from the Crystallography Open Database"}, "ground_state": {"method": "r²SCAN+rVV10", "program": "dft", "energy_above_hull_meV_per_atom": 245, "magnetic_order": "none"}, "notes_on_the_results": {"notes": ["The remaining notes are on the crystal's structure and ground state.", "Its volume ends 6% smaller than in the measured structure from which it began. The calculation leaves out thermal and zero-point expansion."]}, "run_times": {"this_property": ["r²SCAN+rVV10 single point with band energies, 6 runs (54 atoms, 16 k-points): from 8 s (bands at 2 k-points) to 81 s (bands at 320 k-points) on 16 vCPUs (AMD EPYC), summing to 4.2 min.", "BoltzTraP2, band interpolation and Boltzmann transport (54 atoms, 12 bands, 414 irreducible k-points): 4 s on 4 vCPUs (Intel Xeon).", "Together these used 67 vCPU-minutes."]}}